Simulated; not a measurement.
{"formula": "Cs3PO3S", "space_group": "P2_1/m", "property": "band gap under pressure", "method": {"name": "r²SCAN, from cells of slightly less and more volume with the shape and atoms relaxed, at 0 K", "program": "dft", "known_error": "In our tests of r²SCAN on nine mostly stiff crystals without moments, the gap's dE/d ln V was on average 1.0 eV from the measured one and its dE/dP 7 meV per GPa, though a soft crystal's error per GPa can be many times that."}, "notes": ["The remaining notes are on the crystal's structure and ground state.", "The gap in r²SCAN is typically 20 to 30% too narrow, by our tests."], "structure": {"cell": {"a": 6.788, "b": 6.281, "c": 9.423, "beta": 98.58}, "sites": [["Cs", "2e", 0.1808, 0.25, 0.027], ["Cs", "2e", 0.2465, 0.25, 0.5065], ["Cs", "2e", 0.712, 0.25, 0.241], ["P", "2e", 0.8213, 0.25, 0.7081], ["O", "2e", 0.7163, 0.25, 0.5522], ["O", "4f", 0.0515, 0.5485, 0.2578], ["S", "2e", 0.6015, 0.25, 0.8449]], "relaxed_in": "r²SCAN", "starting_structure": "a guess, made by putting other elements into another crystal's structure, and relaxing or resizing it with learned potentials"}, "values": {"gap_slope_with_pressure_meV_per_GPa": 239, "gap_slope_with_log_volume_eV": -6.07, "least_direct_gap_slope_with_log_volume_eV": -6.07, "hydrostatic_bulk_modulus_GPa": 25.4}, "ground_state": {"method": "r²SCAN", "program": "dft", "energy_above_hull_meV_per_atom": 0, "band_gap_eV": 4.45, "magnetic_order": "none"}, "notes_on_the_results": {"notes": ["With 2% less and more volume (steps of 0.02 in ln V), and the shape and atoms relaxed, the pressure changes by +0.54 and −0.48 GPa, which is a bulk modulus of 25.4 GPa. Each 1% of volume changes a by 0.51%, b by 0.32% and c by 0.21%, and the angles too.", "The r²SCAN gap changes by +122 meV when squeezed and by −121 meV when stretched, so dE/d ln V is −6.07 eV and dE/dP is 238.6 meV per GPa.", "The gap stays direct, so the least direct gap has nearly the same slope."]}, "run_times": {"this_property": ["r²SCAN relaxation in a fixed cell, 7 runs (16 atoms, 96 k-points): from 13 s (2 steps) to 34 s (5 steps) on 16 vCPUs (Intel Xeon), summing to 2.8 min.", "r²SCAN single point with band energies, 3 runs (16 atoms, 24 k-points, bands at 36 k-points): 5 to 8 s each on 16 vCPUs (Intel Xeon), summing to 21 s.", "Together these used 51 vCPU-minutes."]}}